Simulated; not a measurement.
{"formula": "Sc2WH6", "space_group": "Fm-3m", "property": "refractive index and optical absorption", "method": {"name": "r²SCAN by independent particles, moved to HSE06's gap, without excitons, local fields, phonons or spin–orbit coupling", "program": "dft", "known_error": "In our tests on 54 crystals with direct gaps over 1.2 eV, it missed the refractive index measured below the gap by 3% on average, while Abbe numbers were about a quarter too high, and absorption near the edge was often only half the measured."}, "notes": ["If p, d or f levels of W form a band edge, spin–orbit coupling mixes them, which can brighten a weak or forbidden transition, though not one that parity forbids.", "The onsets share the error of HSE06's gap. In our tests on 150 semiconductors to which it gave 1 to 4 eV, HSE06 missed the measured gap by 0.3 eV on average, and was up to about 1 eV too narrow in ionic ones."], "caution": "Some of these results are doubtful; see the notes after them.", "values": {"refractive_index_at_long_wavelengths": 3.22, "electronic_permittivity": 10.4, "refractive_index_at_589_nm": 3.64, "abbe_number": null, "onset_of_direct_absorption_at_1_per_μm_eV": 1.58, "onset_above_band_gap_eV": 0.06, "onset_of_direct_absorption_at_10_per_μm_eV": 1.76, "direct_absorption_at_589_nm_per_μm": 15, "efficiency_of_an_ideal_solar_cell_0.5_μm_thick_by_direct_absorption_percent": 29.2}, "structure": {"cell": {"a": 6.796}, "sites": [["Sc", "8c", 0.25, 0.25, 0.25], ["W", "4a", 0, 0, 0], ["H", "24e", 0.2648, 0, 0]], "relaxed_in": "r²SCAN", "starting_structure": "a calculated one from the Alexandria database"}, "ground_state": {"method": "r²SCAN", "program": "dft", "energy_above_hull_meV_per_atom": 78, "magnetic_order": "none"}, "notes_on_the_results": {"notes": ["Every transition is moved up by 0.47 eV, which makes the least direct gap 1.58 eV, as in HSE06. The band gap in HSE06 is 1.52 eV, and without phonons nothing is absorbed between the two.", "The transition across r²SCAN's least direct gap, at X, is weak: its Kane energy 2|p|²/m is 0.87 eV, as a mean over polarisations. That is summed over the 2 transitions within about 0.03 eV of the lowest. The first transition at that point whose mean Kane energy is 1 eV or more lies 2.60 eV higher.", "Up to 9 eV, the mean ε₂, smoothed by 0.1 eV, has peaks of 14 at 3.1 eV, 6.9 at 5.0 eV, 7.5 at 5.7 eV and 8.9 at 7.3 eV.", "Light of 589 nm lies above the direct gap, so the index there is the real part of a complex one, which we haven't tested and which can change fast with the wavelength. The index rises by 0.0122 from 656 to 486 nm, for an Abbe number of 216.2, which doesn't count, since the crystal absorbs at or near those wavelengths.", "Sunlight (AM1.5G) offers 28.3 mA/cm² above the band gap of 1.52 eV, of which a film 500 nm thick on a mirror, with no reflection at its front, absorbs 26.0 by direct transitions. With only the radiative loss of a perfect absorber with that gap, a film's efficiency would be 29.2%.", "Spin–orbit coupling, which is left out, narrows the least direct gap by 0.10 eV, and may move the onsets by as much.", "The remaining notes are on the crystal's structure and ground state.", "At its size, the gap in r²SCAN is typically 20 to 40% too narrow, by our tests, and can be under half the real one."]}, "run_times": {"this_property": ["HSE06 single point with band energies (9 atoms, 6×6×6 k-mesh, bands at 1 k-point): 12 s on 16 vCPUs (Intel Xeon).", "r²SCAN single point with independent-particle optics (9 atoms, 6×6×6 k-mesh, 57 bands, k·p interpolation between the k-points): 17 s on 4 vCPUs (Intel Xeon).", "r²SCAN single point with independent-particle optics (9 atoms, 6×6×6 k-mesh, 1 k-point for the optics, 27 empty bands): 6 s on 4 vCPUs (Intel Xeon).", "Together these used 4.7 vCPU-minutes."]}}